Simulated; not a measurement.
{"formula": "Zn3TeS2", "space_group": "Cc", "property": "point defect", "of": {"defect": "S on Te's site"}, "method": {"name": "HSE06 supercell at one k-point, with the atoms held where r²SCAN left them after a search in PBEsol, and corrected for its size", "program": "VASP 6.6.1, with our DFT code for the band gap and the permittivities, and pydefect 0.10.1 for the correction"}, "notes": ["Charges from +2 to −2 were calculated, in a supercell of 48 atoms whose images lie 10.5 Å apart. There, at one mean-value k-point, away from Γ, VASP relaxed 17 defect structures with PBEsol, and then, with r²SCAN, the best at each charge that the defect held. A relaxation stops, often at its first step in the second functional, once it is predicted to gain under 4 meV more in the first or 8 meV in the second, and that gain is counted. One that runs out of steps may have up to 50 meV left. The size correction (after Kumagai and Oba) uses a static permittivity of 9.6 to 9.7 by axis.", "An electron that might trap itself beside it wasn't sought. Only the nearest neighbours are listed, so longer bonds may be left out.", "The remaining notes are on the crystal's structure and ground state.", "The gap in r²SCAN is typically 20 to 30% too narrow, by our tests."], "caution": "Some of these results are doubtful; see the notes after them.", "values": {"host_band_gap_eV": 2.58, "stable_charges": [0], "transition_levels": []}, "structure": {"cell": {"a": 6.892, "b": 11.947, "c": 6.883, "beta": 109.35}, "sites": [["Zn", "4a", 0, 0.0813, 0], ["Zn", "4a", 0.0364, 0.2355, 0.5024], ["Zn", "4a", 0.0448, 0.3992, 0.0326], ["Te", "4a", 0.4021, 0.0859, 0.1348], ["S", "4a", 0.4005, 0.2568, 0.6369], ["S", "4a", 0.4021, 0.4171, 0.1359]], "relaxed_in": "r²SCAN", "starting_structure": "a calculated one from the Alexandria database"}, "ground_state": {"method": "r²SCAN", "program": "our DFT code", "energy_above_hull_meV_per_atom": 42, "magnetic_order": "none"}, "notes_on_the_results": {"notes": ["VASP then ran HSE06 on one of the defect's structures and on the perfect cell, with the atoms held. Those are the states that were stable in r²SCAN or might become so, and the hybrid hasn't tested any other charge. The valence-band top is the perfect cell's highest level, moved by r²SCAN's step from its k-point to the true top, and the gap of 2.6 eV is HSE06's by our DFT code. These values leave out spin–orbit coupling, which narrows the ground state's gap by 0.10 eV.", "The defect is neutral at every Fermi level, with no level found in the gap. No positive state was found to be stable in the gap. No negative state was found to be stable in the gap.", "Counting from the valence-band top, the study from r²SCAN's energies, in the same gap, has no level in the gap.", "At a charge of 0, it has 4 Zn at 2.36 to 2.41 Å, where Te had 4 Zn at 2.59 to 2.63 Å.", "HSE06 often makes so wide a gap too narrow, by a few tenths of an eV or, in the widest, by over 2 eV, so levels may lie further from one edge or both than is given, and one just inside the true gap may be missed."], "on_the_method": {"known_error": "This sort of defect wasn't checked systematically, but donors' levels deeper than 0.1 eV were 0.3 eV from measured ones on average, and anion vacancies' 0.5 eV."}}, "run_times": {"this_property": ["Our DFT code, r²SCAN single point (12 atoms, 36 k-points): 11 s on 4 vCPUs (Intel Xeon 6975P-C).", "Our DFT code, HSE06 single point (12 atoms, 36 k-points): 83 s on 16 vCPUs (Intel Xeon).", "Our DFT code, r²SCAN single point with band energies (12 atoms, 80 k-points, bands at 4 k-points): 13 s on 4 vCPUs (Intel Xeon 6975P-C).", "Our DFT code, r²SCAN DFPT Γ-point phonons, permittivity and Born charges with their ground state (12 atoms, 4×4×4 k-mesh, further k-points of its own for the field's response): 1.8 min on 16 vCPUs (AMD EPYC).", "pydefect, finite-size charge corrections, 14 runs: 2 to 3 s each on 4 vCPUs (AMD EPYC), summing to 31 s.", "Its runs, timed or not, include those on the perfect crystal, and the semilocal search for the defect's structures."]}}